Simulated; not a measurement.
{"formula": "MgNiNpO6", "space_group": "C2/c", "property": "refractive index and optical absorption", "method": {"name": "r²SCAN+U by independent particles, moved to HSE06's gap, without excitons, local fields, phonons or spin–orbit coupling", "program": "dft", "known_error": "We have no test on magnets, and in our tests on 54 other crystals with direct gaps over 1.2 eV, it missed the refractive index measured below the gap by 3% on average."}, "notes": ["Spin–orbit coupling, which is left out, narrows the band gap by an estimated 0.23 eV, and may move the onsets by as much.", "The onsets share the error of HSE06's gap. In our tests on 44 magnetic insulators of 3d metals, HSE06 missed the measured gap, mostly an edge of absorption, by 0.7 eV on average, and was usually too wide.", "Coordinates of k are in the reciprocal axes of the conventional cell.", "The remaining notes are on the crystal's structure and ground state.", "In our tests on oxides, the gap in r²SCAN with a U missed measured ones by 0.5 eV on average, and was about as often too wide as too narrow.", "With spin–orbit coupling a gap in r²SCAN+U is usually too narrow, so it needn't be nearer the real one than the gap without.", "r²SCAN+U can choose the wrong magnetic order, or give one to a crystal that really has none."], "caution": "Some of these results are doubtful; see the notes after them.", "values": {"refractive_index_at_long_wavelengths": 2.43, "electronic_permittivity": 5.89, "refractive_index_at_589_nm": 2.67, "refractive_index_at_589_nm_by_polarisation": {"at 13° from c": 2.37, "at 15° from a": 2.73, "along b": 2.9}, "birefringence_at_long_wavelengths": 0.401, "birefringence_at_589_nm": 0.527, "abbe_number": null, "onset_of_direct_absorption_at_1_per_μm_eV": 2.42, "onset_above_band_gap_eV": 0.12, "onset_of_direct_absorption_at_10_per_μm_eV": 2.62, "direct_absorption_at_589_nm_per_μm": 0, "efficiency_of_an_ideal_solar_cell_0.5_μm_thick_by_direct_absorption_percent": 13.2}, "structure": {"cell": {"a": 5.237, "b": 8.618, "c": 9.088, "beta": 91.67}, "sites": [["Mg", "4a", 0, 0, 0], ["Ni", "4e", 0, 0.3261, 0.25], ["Np", "4e", 0, 0.6654, 0.25], ["O", "8f", 0.148, 0.489, 0.3677], ["O", "8f", 0.1608, 0.1711, 0.3635], ["O", "8f", 0.163, 0.1728, 0.8708]], "relaxed_in": "r²SCAN+U (U = 2.4 eV on Ni)", "starting_structure": "a calculated one from the Alexandria database"}, "ground_state": {"method": "r²SCAN+U", "program": "dft", "energy_above_hull_meV_per_atom": 122, "magnetic_order": "antiferromagnetic", "kind_of_order_is_decided_in_this_method": false}, "notes_on_the_results": {"notes": ["Every transition is moved up by 1.42 eV, which makes the least direct gap 2.40 eV, as in HSE06. The band gap in HSE06 is 2.30 eV, and without phonons nothing is absorbed between the two.", "The transition across r²SCAN+U's least direct gap, at a point near k = (0.37, 0, −0.34), is forbidden or nearly so: its Kane energy 2|p|²/m is under 0.01 eV. No transition at that point up to 3.0 eV higher has a mean Kane energy of 1 eV.", "The polarisations' onsets lie close together: their spread, from where one reaches 1 per μm to where all do, is 0.05 eV.", "Up to 9 eV, the mean ε₂, smoothed by 0.1 eV, has 5 peaks, of which the lowest in energy and the most prominent are 5.2 at 3.6 eV, 4.9 at 4.5 eV, 6.5 at 6.5 eV and 5.8 at 7.0 eV.", "The mean index rises by 0.4042 from 656 to 486 nm, for an Abbe number of 4.1, which doesn't count, since the crystal absorbs at or near those wavelengths.", "Sunlight (AM1.5G) offers 8.9 mA/cm² above the band gap of 2.30 eV, of which a film 500 nm thick on a mirror, with no reflection at its front, absorbs 7.2 by direct transitions. With only the radiative loss of a perfect absorber with that gap, a film's efficiency would be 13.2%. That is as uncertain as the absorption near the edge.", "The shift exceeds the gap that it corrects, so the strength of the absorption near the edge is uncertain. Where that absorption is strong, the index is uncertain too, even at long wavelengths. In a magnet one shift for all transitions is crude, and those within an ion's own shell, which colour many such crystals, are missing. If p, d or f levels of Np form a band edge, spin–orbit coupling mixes them, which can brighten a weak or forbidden transition, though not one that parity forbids. r²SCAN+U misplaces the f levels of Np, so the transitions from or to them are unreliable.", "The remaining notes are on the crystal's structure and ground state.", "The crystal's relaxation began in space group P-31c with 18 atoms in the primitive cell, and didn't keep that symmetry.", "The magnetic order is undecided, since the lowest states are too close to rank with confidence.", "The gap depends on the order: in r²SCAN+U and on the same k-points, another state, with a net moment of 1.0 μB per formula unit, has a gap that is 0.16 eV narrower.", "Against the structure on which the magnetic orders were first compared, the lowest one's relaxation strains the crystal by up to 3.4% and shifts atoms by up to 0.09 Å."]}, "run_times": {"this_property": ["HSE06 single point with band energies (18 atoms, 32 k-points, bands at 5 k-points, spin-polarised): 7.4 min on 16 vCPUs (Intel Xeon).", "r²SCAN+U single point with independent-particle optics, 2 runs (18 atoms, 180 k-points, spin-polarised): 2.8 min (1 k-point for the optics, 57 empty bands) and 19 min (82 empty bands, k·p interpolation between the k-points) on 16 vCPUs (Intel Xeon).", "Together these used 7.7 vCPU-hours."]}}